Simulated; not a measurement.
{"formula": "YbGeTeO6", "space_group": "P312", "property": "relaxed structure and formation energy", "method": {"name": "r²SCAN", "program": "dft", "known_error": "On oxides and halides in our tests, it missed measured formation enthalpies by 0.07 eV per atom and volumes by 1% on average. Its competing phases and elements may have used any of our builds. Put on one zero, their energies agreed within 0.13 meV per atom in nine of ten, but about one magnetic run in fifty ended in another state."}, "notes": ["A learned potential took the relaxation's first steps, and DFT finished it. No distortion of lower symmetry was looked for, except any that an order of spins or orbitals brings, so the crystal may be unstable against one.", "The values with spin–orbit coupling rest on a further run, with no atom moved and the spins started along c. All the others leave it out.", "The hull is built from a list of measured and predicted phases of these elements, in the same method. Most of those were relaxed by a learned potential and then loosely by DFT, which in a few left the potential's cell as it was.", "Our list of phases has no other structure of this formula, so none was compared.", "r²SCAN binds trivalent Yb too weakly, by about 0.6 eV for each Yb atom beyond its usual error, and divalent YbCl₂ by 0.4, in our tests against measurement. It also puts Yb's filled 4f levels too high, which narrows the gap of a compound of divalent Yb or closes it.", "r²SCAN can give a metal moments that are too large, or that the real one lacks, and can choose the wrong order."], "caution": "Some of these results are doubtful; see the notes after them.", "structure": {"cell": {"a": 5.106, "c": 4.984}, "sites": [["Yb", "1a", 0, 0, 0], ["Ge", "1d", "1/3", "2/3", 0.5], ["Te", "1f", "2/3", "1/3", 0.5], ["O", "6l", 0.0094, 0.3742, 0.7149]], "relaxed_in": "r²SCAN", "before_relaxation": {"source": "a calculated one from the Open Quantum Materials Database", "space_group": "P312", "cell": {"a": 5.06, "c": 4.956}, "sites": [["Yb", "1a", 0, 0, 0], ["Ge", "1d", "1/3", "2/3", 0.5], ["Te", "1f", "2/3", "1/3", 0.5], ["O", "6l", 0.0041, 0.3716, 0.7169]]}}, "values": {"formation_energy_eV_per_atom": -1.956, "energy_above_hull_meV_per_atom": 90, "cohesive_energy_eV_per_atom": 4.76, "band_gap_eV": 0.0, "states_at_fermi_level_per_eV_per_atom": 0.49, "unenhanced_sommerfeld_coefficient_mJ_per_K2_per_mol_of_atoms": 1.15, "density_g_per_cm3": 6.92, "volume_Å3_per_atom": 12.5, "magnetic_order": "antiferromagnetic", "kind_of_order_is_decided_in_this_method": false, "net_moment_μB_per_formula_unit": 0.0, "formation_energy_with_spin_orbit_eV_per_atom": -1.952, "band_gap_with_spin_orbit_eV": 0.0, "states_at_fermi_level_with_spin_orbit_per_eV_per_atom": 0.62, "dimensions_of_bonding": 3, "is_polar": false, "nearest_neighbours_Å": {"Ge–O": 1.91, "Te–O": 1.97, "Yb–O": 2.36}, "neighbours": {"Yb": "6 O at 2.36 Å [YbO₆ octahedron, angles 88 to 94°]", "Ge": "6 O at 1.91 Å [GeO₆ octahedron, angles 83 to 95°]", "Te": "6 O at 1.97 Å [TeO₆ octahedron, angles 80 to 95°]", "O": "1 Ge at 1.91 Å, 1 Te at 1.97 Å (Ge–O–Te 99°) and 1 Yb at 2.36 Å"}, "shortest_distances_of_other_pairs_Å": {"Yb–Ge": 3.86}, "lowest_mixture_of_other_formulas": [{"formula": "Yb2TeO6", "space_group": "P321", "share_of_atoms": 0.5, "formation_energy_eV_per_atom": -2.523, "structure_is_from": "the Materials Project"}, {"formula": "GeO2", "space_group": "P4_2/mnm", "share_of_atoms": 0.25, "formation_energy_eV_per_atom": -1.818, "structure_is_from": "the Materials Project"}, {"formula": "Ge(TeO3)2", "space_group": "P2_1/c", "share_of_atoms": 0.25, "formation_energy_eV_per_atom": -1.324, "structure_is_from": "the Materials Project"}], "energy_above_that_mixture_meV_per_atom": 90}, "notes_on_the_results": {"notes": ["The states at the Fermi level are averaged over about 0.1 eV. Its bands overlap so little that this average may be what gives it most of them, so they and the Sommerfeld coefficient are only rough.", "Through its 6 O, Yb shares corners with 6 Ge and 6 Te. Through its 6 O, Ge shares edges with 3 Te, and corners with 6 Yb. Through its 6 O, Te shares edges with 3 Ge, and corners with 6 Yb.", "The formation energy is relative to fcc Yb, diamond Ge, trigonal Te and O₂ molecules.", "The relaxed crystal is itself among the listed phases, one built by analogy with a form of SrGeTeO₆.", "The magnetic order is undecided, since the lowest states are too close to rank with confidence.", "Any gap is under 0.05 eV, as the valence and conduction bands touch or nearly do.", "With an open 4f shell on Yb, the crystal may really have a gap: in our tests r²SCAN left none in NaYbS₂, to which HSE06 gave 2.2 eV.", "Spin–orbit coupling takes its largest spin moment from 0.33 to 0.20 μB."]}, "run_times": {"relaxation_and_ground_state": ["The learned potential PET-MAD, first guess at the structure, which DFT may not use (9 atoms): 9 s on 4 vCPUs (AMD EPYC).", "r²SCAN single point, 8 runs: from 13 s (9 atoms, 6×6×6 k-mesh, light settings) to 28 s (18 atoms, 108 k-points, spin-polarised, light settings) on 4 vCPUs (Intel Xeon), summing to 2.8 min.", "r²SCAN single point, 4 runs (spin-polarised): from 14 s (18 atoms, 96 k-points, light settings) to 65 s (18 atoms, 500 k-points) on 16 vCPUs (Intel Xeon), summing to 1.9 min.", "r²SCAN relaxation, 3 runs (9 atoms, spin-polarised): from 25 s (448 k-points, 7 steps) to 39 s (360 k-points, 8 steps) on 16 vCPUs, summing to 93 s.", "r²SCAN single point with band energies (18 atoms, 500 k-points, bands at 314 k-points, spin-polarised): 4.1 min on 16 vCPUs (Intel Xeon).", "r²SCAN single point with density of states (18 atoms, 96 k-points, 768-point k-mesh for the density of states, spin-polarised): 2.1 min on 16 vCPUs (Intel Xeon).", "r²SCAN+SOC single point with density of states (18 atoms, 96 k-points, 768-point k-mesh for the density of states): 3.5 min on 16 vCPUs (Intel Xeon).", "Together these used 3.7 vCPU-hours."]}}